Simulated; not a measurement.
{"formula": "Cd4Te3Se", "space_group": "P-43m", "property": "point defect", "of": {"defect": "F on Se's site"}, "method": {"name": "r²SCAN+rVV10 supercell at one k-point, searched from several starting structures in PBEsol, corrected for its size, and set against HSE06's band edges", "program": "VASP 6.6.1, with our DFT code for the band edges and the permittivity, and pydefect 0.10.1 for the correction", "known_error": "Twenty donors' levels were 0.15 eV from measured ones on average, but the seven deeper than 0.1 eV were 0.4 off and the worst 1.4; formation energies were 0.5 eV off for Schottky and Frenkel pairs, nearly all in halides, and a like calculation of neutral oxygen vacancies was 0.8 eV off."}, "notes": ["Charges from +1 to −1 were calculated, in a supercell of 48 atoms whose images lie 11.1 Å apart. There, at one mean-value k-point, away from Γ, VASP relaxed nine defect structures with PBEsol, and then, with r²SCAN+rVV10, the best at each charge that the defect held. A relaxation stops, often at its first step in the second functional, once it is predicted to gain under 4 meV more in the first or 8 meV in the second, and that gain is counted. One that runs out of steps may have up to 50 meV left. The size correction (after Kumagai and Oba) uses a static permittivity of 10.5.", "F₂ is taken as no richer than at 1000 K and 1 bar, and all else is at 0 K.", "Only the nearest neighbours are listed, so longer bonds may be left out.", "The remaining notes are on the crystal's structure and ground state.", "Without spin–orbit coupling, a narrow gap in r²SCAN+rVV10 of a compound of Sb, Te, Hg or Tl can be too wide as well as too narrow.", "With spin–orbit coupling a gap in r²SCAN+rVV10 is usually too narrow, so it needn't be nearer the real one than the gap without."], "caution": "Some of these results are doubtful; see the notes after them.", "structure": {"cell": {"a": 6.414}, "sites": [["Cd", "4e", 0.2409, 0.2409, 0.2409], ["Te", "3c", 0, 0.5, 0.5], ["Se", "1a", 0, 0, 0]], "relaxed_in": "r²SCAN+rVV10", "starting_structure": "an ordered model of a disordered alloy, made by putting other elements into a structure from the Materials Project or the Crystallography Open Database and relaxing it with the learned potential PET-OMat"}, "values": {"host_band_gap_eV": 1.44, "stable_charges": [1, -1], "transition_levels": [{"charges": "+1/-1", "above_valence_band_eV": 1.24, "below_conduction_band_eV": 0.2}], "formation_energy_with_fermi_level_at_valence_band_top_eV": {"+1": 0.4, "-1": 2.87}, "formation_energy_with_fermi_level_in_mid_gap_eV": 1.12, "growth_for_these_energies": {"favours_the_defect": "most", "chemical_potentials_from_elements_at_0_K_eV": {"F": -3.79, "Se": -1.45}, "in_equilibrium_with": ["the phases into which the crystal would decompose, in its place", "elemental Cd", "solid CdTe from the Materials Project", "solid CdF₂ from the Materials Project"]}}, "ground_state": {"method": "r²SCAN+rVV10", "program": "our DFT code", "energy_above_hull_meV_per_atom": 11, "magnetic_order": "none"}, "notes_on_the_results": {"notes": ["Aligned by the mean electrostatic potential, HSE06's valence-band top lies 0.23 eV below r²SCAN+rVV10's, and its conduction-band bottom 0.20 eV above r²SCAN+rVV10's, whose gap is 1.01 eV with the supercell's settings. These values leave out spin–orbit coupling, which narrows the ground state's gap by 0.23 eV. Unless it is said below, a deep level stays put while those edges move, so its depth changes by that edge's shift.", "The level (+1/−1) takes more than one electron at once (negative U), and there the charge 0 lies 0.19 eV higher by a hydrogen-like estimate.", "At a charge of +1, it has 3 Cd at 2.37 to 2.42 Å, where Se had 4 Cd at 2.68 Å, and lies 0.7 Å off the site, and one Cd atom has moved 0.9 Å away from the defect's site. At a charge of −1, it has 3 Cd at 2.25 to 2.68 Å, where Se had 4 Cd at 2.68 Å, and lies 1.2 Å off the site, and one Cd atom has moved 1.1 Å towards the defect's site.", "These energies put the crystal 11 meV per atom above its competing phases of other formulas, which is within the functional's error, so it is taken as level with them, which narrows the chemical potentials' range or fixes them.", "Another form of this crystal is 3 meV per atom lower, so this one may be unstable to a distortion that this supercell can't hold."]}, "run_times": {"this_property": ["Our DFT code, r²SCAN single point, 2 runs (8 atoms): 7 s (32 k-points) and 11 s (128 k-points) on 4 vCPUs (AMD EPYC).", "Our DFT code, r²SCAN single point with band energies, 3 runs (8 atoms): from 4 s (32 k-points, bands at 2 k-points) to 10 s (5×5×5 k-mesh, bands at 4 k-points) on 4 vCPUs (AMD EPYC), summing to 21 s.", "Our DFT code, HSE06 single point (8 atoms, 54 k-points): 25 s on 16 vCPUs (AMD EPYC).", "Our DFT code, r²SCAN DFPT Γ-point phonons, permittivity and Born charges with their ground state (8 atoms, 5×5×5 k-mesh, 7×7×7 k-mesh for the density and further k-points of its own for the field's response): 68 s on 16 vCPUs (AMD EPYC).", "pydefect, finite-size charge corrections, 8 runs: 2 to 3 s each on 4 vCPUs (AMD EPYC), summing to 17 s.", "Its runs, timed or not, include those on the perfect crystal, and any on an element, but not those behind its hull of competing phases."]}}